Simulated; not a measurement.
{"formula": "Y5CuTe4", "space_group": "I4/m", "property": "Bader charges", "method": {"name": "r²SCAN+rVV10, with Bader's analysis of the density", "program": "our DFT code", "known_error": "In our tests on over 100 crystals, our DFT code's and VASP's mean charges of an element differed by 0.01 e in the median, and by about 0.3 e at most, in perchlorates, where our DFT code's match a calculation with all the electrons."}, "notes": ["A Bader charge is not an oxidation state: in a salt it's usually smaller, and in an alloy it also counts how the atoms share the space.", "Our own script averages the atoms' charges, and gives any maximum of the density on a bond between two like atoms of a non-metal or metalloid to those atoms.", "Electrons between the atoms, as in an electride, count as an atom's unless the density has a maximum there.", "The values leave out spin–orbit coupling."], "values": {"mean_charges_e": {"Y": 1.64, "Cu": -2.25, "Te": -1.49}, "mean_basin_volumes_Å3": {"Y": 17.3, "Cu": 33.9, "Te": 40.0}}, "structure": {"cell": {"a": 9.595, "c": 6.088}, "sites": [["Y", "2a", 0, 0, 0], ["Y", "8h", 0.2302, 0.4049, 0], ["Cu", "2b", 0, 0, 0.5], ["Te", "8h", 0.0887, 0.6925, 0]], "relaxed_in": "r²SCAN+rVV10", "starting_structure": "a calculated one from the Alexandria database"}, "ground_state": {"method": "r²SCAN+rVV10", "program": "our DFT code", "energy_above_hull_meV_per_atom": 33, "magnetic_order": "none"}, "run_times": {"this_property": ["Our DFT code, r²SCAN+rVV10 single point with Bader charges (10 atoms, 320 k-points): 14 s on 16 vCPUs (AMD EPYC)."]}}